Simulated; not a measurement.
{"formula": "Gd2Ti2O7", "space_group": "Fd-3m", "property": "surface energy and band edges", "of": {"face": "(1 1 0)", "termination": "half a plane of GdTi, with 2 O at 0.34 Å beneath it as cut"}, "method": {"name": "r²SCAN on a slab, with HSE06 for the band edges that are marked so", "program": "dft", "known_error": "Magnets with a gap are untested, and on ten faces of other crystals ionisation energies were on average 0.8 eV too low in r²SCAN and 0.4 eV off in HSE06, and up to 1.7 and 1.1 too low."}, "notes": ["The slab was started in the crystal's magnetic order, and no other was tried at the face.", "The band edges are the crystal's own, and leave out the face's states in the gap.", "The moments are sizes, for each element's outermost atoms, however deep those lie. Each is within a sphere whose radius is about 0.4 of its atom's shortest bond, so a change in that bond at the face changes the value by that alone.", "The cut leaves half of one plane on each side, and a face that ends in a whole plane can have very different values.", "The cut breaks 21.8 Gd–O (2.20 to 2.51 Å) and 8.2 Ti–O (1.96 Å) bonds per nm², for the two new faces together.", "The slab's atoms weren't shaken in DFT, so any distortion that orders the orbitals at the face may have been missed. In our tests with a U on six faces whose ions have a choice of orbitals, shaking lowered two surface energies, by 12 and 23%.", "The slab is bare and stoichiometric. A learned potential (PET-OMat, with Tb for Gd) chose its cut and starting positions, from which r²SCAN relaxed it, with its middle held. A reconstruction may have been missed.", "The remaining notes are on the crystal's structure and ground state.", "In a wide-gap oxide of Ti, V, Nb, Ta, Mo or W, the gap in r²SCAN is typically 0 to 15% below the measured edge of absorption, by our tests.", "r²SCAN can choose the wrong magnetic order, or give one to a crystal that really has none."], "caution": "Some of these results are doubtful; see the notes after them.", "values": {"surface_energy_J_per_m2": 1.04, "ionisation_energy_eV": 6.14, "electron_affinity_eV": 2.96, "ionisation_energy_hse06_eV": 6.88, "electron_affinity_hse06_eV": 2.46, "gap_at_face_eV": 2.97, "filled_surface_states_above_valence_top_eV": 0.21, "tensile_surface_stress_averaged_over_directions_N_per_m": 1.2, "outer_atoms_move_out_from_slab_middle_A": {"Ti": -0.17, "Gd": -0.08}, "moment_within_spheres_of_topmost_atoms_μB": {"Gd": 6.8}, "their_moment_within_spheres_in_the_crystal_μB": {"Gd": 6.82}}, "structure": {"origin_choice": 2, "cell": {"a": 10.178}, "sites": [["Gd", "16c", 0, 0, 0], ["Ti", "16d", 0.5, 0.5, 0.5], ["O", "8a", 0.125, 0.125, 0.125], ["O", "48f", 0.4225, 0.125, 0.125]], "relaxed_in": "r²SCAN", "starting_structure": "a calculated one from the Materials Project", "slab": {"atoms": 110, "thickness_A": 18.0, "surface_cell": {"a": 7.2, "b": 10.18, "gamma": 90.0}}}, "ground_state": {"method": "r²SCAN", "program": "dft", "energy_above_hull_meV_per_atom": 0, "magnetic_order": "antiferromagnetic"}, "notes_on_the_results": {"notes": ["Relaxing forms new Ti–O bonds of 2.09 Å in place of severed ones.", "It moves O atoms by up to 2.6 Å, so the values are of a face that has rearranged, and may no longer end as it was cut.", "The surface energy isn't converged with thickness, or else the two slabs' spins or orbitals are in different states: a thinner slab gives 1.24 J/m².", "The surface stress isn't converged with thickness: a thinner slab gives 1.7 N/m.", "Another cut of this face, which the learned potential puts about as low or lower, wasn't calculated to the end or failed a check.", "The remaining notes are on the crystal's structure and ground state.", "Learned potentials relaxed some other structures of this formula and put them higher, and DFT didn't calculate them, so one may still be lower."]}, "run_times": {"this_property": ["The learned potential PET-OMat, first guess at the structure, which DFT may not use (22 atoms): 10 s on 4 vCPUs (AMD EPYC).", "The learned potential PET-OMat, screening and relaxations of candidate slabs, 5 runs: from 2.2 min (at most 96 atoms, 1 face) to 8.7 min (at most 200 atoms, 4 faces) on 16 vCPUs, summing to 20 min.", "r²SCAN single point, 11 runs (spin-polarised): from 1.8 min (66 atoms, 4 k-points, cell with vacuum) to 17 min (66 atoms, 9 k-points, cell with vacuum) on 16 vCPUs (AMD EPYC), summing to 86 min.", "r²SCAN single point, 3 runs (22 atoms, spin-polarised): from 28 s to 59 s (both of those: 45 k-points) on 4 vCPUs (AMD EPYC), summing to 2.0 min.", "r²SCAN single point, 4 runs (spin-polarised, cell with vacuum): from 47 min (176 atoms, 9 k-points) to 3.6 h (110 atoms, 48 k-points) on 32 vCPUs (AMD EPYC), summing to 6.7 h.", "r²SCAN relaxation in a fixed cell, 2 runs (6 k-points, spin-polarised, cell with vacuum): 11 min (66 atoms, 7 steps) and 1.8 h (110 atoms, 13 steps) on 16 vCPUs.", "r²SCAN single point with band energies (110 atoms, 6 k-points, bands at 17 k-points, spin-polarised, cell with vacuum): 28 min on 16 vCPUs (AMD EPYC).", "r²SCAN single point with band energies (22 atoms, 3×3×3 k-mesh, bands at 1 k-point, spin-polarised): 26 s on 4 vCPUs (AMD EPYC).", "HSE06 single point with band energies (22 atoms, 3×3×3 k-mesh, bands at 5 k-points, spin-polarised): 2.9 min on 16 vCPUs (Intel Xeon).", "HSE06 single point (66 atoms, 4 k-points, spin-polarised, cell with vacuum): 54 min on 32 vCPUs (Intel Xeon).", "r²SCAN single point, with its SCF unconverged (176 atoms, 9 k-points, spin-polarised, cell with vacuum): 71 min on 32 vCPUs (AMD EPYC).", "r²SCAN single point, out of memory (176 atoms, 9 k-points, spin-polarised, cell with vacuum): 2 s on 32 vCPUs (AMD EPYC).", "r²SCAN single point, out of memory, 2 runs (176 atoms, 32 k-points, spin-polarised, cell with vacuum): 16 to 26 s each on 16 vCPUs (AMD EPYC).", "Together these used 349 vCPU-hours.", "These runs were for 6 cuts of its faces together."]}}